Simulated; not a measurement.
{"formula": "C20H12F4N2", "space_group": "P2_1/c", "property": "relaxed structure and formation energy", "method": {"name": "r²SCAN+rVV10", "program": "dft", "known_error": "On molecular and organic crystals with hydrogen in our tests, none with a Hubbard U, it put 14 formation energies 0.1 eV per atom below their measured enthalpies, and made volumes 5% too small, on average. Its competing phases and elements may have used any of our builds. Put on one zero, their energies agreed within 0.13 meV per atom in nine of ten, but about one magnetic run in fifty ended in another state."}, "notes": ["The hull is built from a list of measured and predicted phases of these elements, in the same method. Most of those were relaxed by a learned potential and then loosely by DFT, which in a few left the potential's cell as it was.", "The formation energy leaves out zero-point energy, which matters with so much hydrogen.", "The cohesive energy is relative to free atoms, and not to free molecules.", "An organic compound can lie far above the hull and still keep, since its bonds change only over high barriers.", "The groups are judged by their atoms' distances, and leave out bonds to metals.", "A label such as C1 counts that element's sites, in the structure's order.", "The formation energy is relative to graphite, H₂ molecules, N₂ molecules and F₂ molecules.", "Our list of phases has no other structure of this formula, so none was compared.", "In a crystal of molecules, the gap in r²SCAN+rVV10 was typically 35 to 45% narrower than by G₀W₀ in our tests."], "structure": {"cell": {"a": 4.541, "b": 14.738, "c": 11.441, "beta": 109.04}, "sites": [["C", "4e", 0.0238, 0.0181, 0.1216], ["C", "4e", 0.077, 0.1902, 0.4222], ["C", "4e", 0.098, 0.6099, 0.93], ["C", "4e", 0.1096, 0.6253, 0.0508], ["C", "4e", 0.1036, 0.1596, 0.6654], ["C", "4e", 0.1808, 0.5692, 0.4743], ["C", "4e", 0.2028, 0.5503, 0.5969], ["C", "4e", 0.2793, 0.2423, 0.517], ["C", "4e", 0.2912, 0.2254, 0.6394], ["C", "4e", 0.3644, 0.6391, 0.4416], ["H", "4e", 0.0405, 0.0328, 0.2165], ["H", "4e", 0.0671, 0.2014, 0.3275], ["H", "4e", 0.1158, 0.1461, 0.7601], ["H", "4e", 0.3612, 0.5893, 0.6713], ["H", "4e", 0.3372, 0.6419, 0.3431], ["H", "4e", 0.4479, 0.2375, 0.2166], ["N", "4e", 0.4527, 0.1925, 0.9789], ["F", "4e", 0.2836, 0.5469, 0.9066], ["F", "4e", 0.3073, 0.5764, 0.1423]], "relaxed_in": "r²SCAN+rVV10", "before_relaxation": {"source": "a measured one from the Crystallography Open Database", "space_group": "P2_1/c", "cell": {"a": 4.621, "b": 14.858, "c": 11.629, "beta": 108.72}, "sites": [["C", "4e", 0.0179, 0.0173, 0.1193], ["C", "4e", 0.0766, 0.1948, 0.4231], ["C", "4e", 0.09, 0.6123, 0.9311], ["C", "4e", 0.1066, 0.6297, 0.0498], ["C", "4e", 0.1132, 0.1599, 0.6627], ["C", "4e", 0.1825, 0.568, 0.4746], ["C", "4e", 0.1994, 0.5496, 0.5952], ["C", "4e", 0.2792, 0.2446, 0.5164], ["C", "4e", 0.2968, 0.2257, 0.637], ["C", "4e", 0.3679, 0.6373, 0.4431], ["H", "4e", 0.0292, 0.0289, 0.1992], ["H", "4e", 0.0646, 0.2053, 0.3429], ["H", "4e", 0.1267, 0.1479, 0.7427], ["H", "4e", 0.3321, 0.5822, 0.6587], ["H", "4e", 0.3568, 0.6433, 0.3622], ["H", "4e", 0.433, 0.2424, 0.2002], ["N", "4e", 0.4548, 0.1901, 0.9787], ["F", "4e", 0.2707, 0.5485, 0.9079], ["F", "4e", 0.3062, 0.5826, 0.1407]]}}, "values": {"formation_energy_eV_per_atom": -0.176, "energy_above_hull_meV_per_atom": 339, "cohesive_energy_eV_per_atom": 5.32, "band_gap_eV": 2.11, "gap_is_direct": true, "least_direct_gap_eV": 2.11, "density_g_per_cm3": 1.64, "volume_Å3_per_atom": 9.52, "magnetic_order": "none", "covalent_groups_of_non_metals_per_formula_unit": {"C20H12F4N2": 1}, "dimensions_of_bonding": 0, "is_polar": false, "nearest_neighbours_Å": {"C–H": 1.08, "C–N": 1.28, "C–F": 1.34, "C–C": 1.38}, "neighbours": {"C1, C2, C5, C7 and C9": "1 H at 1.08 Å and 2 C at 1.38 to 1.41 Å (C–C–C 120 to 121°)", "C3 and C4": "1 F at 1.34 Å and 2 C at 1.38 to 1.39 Å", "C6": "3 C (2 at 1.40 and 1 at 1.45 Å)", "C8": "1 N at 1.40 Å and 2 C at 1.40 and 1.41 Å", "C10": "1 H at 1.09 Å, 1 N at 1.28 Å and 1 C at 1.45 Å (N–C–C 123°)", "H1, H2, H3, H4, H5 and H6": "1 C at 1.08 to 1.09 Å", "N": "2 C at 1.28 and 1.40 Å (120° apart)", "F1 and F2": "1 C at 1.34 Å"}, "lowest_mixture_of_other_formulas": [{"formula": "C", "share_of_atoms": 0.513}, {"formula": "NH4HF2", "space_group": "Pmna", "share_of_atoms": 0.421, "formation_energy_eV_per_atom": -1.183, "structure_is_from": "the Materials Project"}, {"formula": "CH4", "space_group": "I-43m", "share_of_atoms": 0.066, "formation_energy_eV_per_atom": -0.258, "structure_is_from": "the Materials Project"}], "energy_above_that_mixture_meV_per_atom": 339}, "measured": ["Measured at 100 K: a = 4.621 Å, b = 14.858 Å, c = 11.629 Å and β = 108.72° (Dhingra et al., CrystEngComm, 2018; COD 7229795). The relaxed volume is 4.3% smaller. In the measured cell, the relaxed fractional coordinates put every atom but H within 0.10 Å of its measured place, and every H within 0.23 Å. A measured place of H is often rough, above all where it was found with X-rays, which hardly see H and put it too near the atom that it is bonded to."], "notes_on_the_results": {"notes": ["DFT reaches this structure both by itself and after a learned potential has taken the relaxation's first steps. No distortion of lower symmetry was looked for, except any that an order of spins or orbitals brings, so the crystal may be unstable against one.", "The strongest bonds, judged by their lengths, form separate C₂₀H₁₂N₂F₄ groups, and the shortest contact between those is H–H at 2.37 Å. Between atoms other than H it is F–F at 2.76 Å.", "No moments survive from a start with parallel spins.", "The band gap is direct, at the zone-boundary point k = (0.5, 0.5, −0.5). The valence bands are as high at the zone-boundary point k = (0.5, 0.5, 0), to within 0.01 eV. Here k is in the reciprocal axes of the conventional cell."]}, "run_times": {"relaxation_and_ground_state": ["The learned potential PET-MAD, first guess at the structure, which DFT may not use (76 atoms): 37 s on 4 vCPUs (AMD EPYC).", "r²SCAN+rVV10 single point, 2 runs (76 atoms, 12 k-points, spin-polarised): 19 to 26 s each on 16 vCPUs (Intel Xeon).", "r²SCAN+rVV10 relaxation, 3 runs (76 atoms): from 31 s (56 k-points, 2 steps) to 91 s (10 k-points, 10 steps) on 16 vCPUs (Intel Xeon), summing to 3.1 min.", "r²SCAN+rVV10 single point with band energies, 4 runs (76 atoms, 20 k-points): from 28 s (bands at 10 k-points) to 60 s (bands at 6 k-points) on 16 vCPUs (Intel Xeon), summing to 2.5 min.", "Together these used 1.8 vCPU-hours."]}}